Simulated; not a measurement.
{"formula": "Sr2FeTaO6", "space_group": "P2_1/c", "property": "dielectric response", "method": {"name": "r²SCAN+U (U = 2.5 eV on Fe) finite displacements for the vibrations and the Born charges, by forces and Berry phases, and HSE06 perturbation theory for the electronic permittivity, at 0 K, in its magnetic order", "program": "dft", "known_error": "In our tests of this method on magnetic insulators in which HSE06 gave a value, most of them with a U, the electronic permittivity was typically 5% from the measured one (12 crystals, whose mean errors reached 10%), and the static one typically 7% (15, many measured at room temperature, whose mean errors reached 21%)."}, "notes": ["Perturbation theory here doesn't take r²SCAN with spin, so the electronic permittivity is HSE06's, on the same structure.", "The indices and the reflectance, at normal incidence, hold well below the gap and above the vibrations, and the polarisability is by Clausius and Mossotti's relation. A single permittivity is a mean over directions, and the single index and the reflectance follow from the mean electronic permittivity. The principal indices are listed lowest first, and the birefringence is their spread.", "Tensors have x along a and y in the plane of a and b, and a Born tensor is that of the atom at its site's listed position, with a row for each direction of the field. An element's sites are numbered in the structure's order.", "The listed frequencies are harmonic, at Γ and transverse, with each degenerate set given once. Stability away from Γ wasn't calculated.", "The values leave out spin–orbit coupling.", "The remaining notes are on the crystal's structure and ground state.", "In our tests on oxides, the gap in r²SCAN with a U missed measured ones by 0.5 eV on average, and was about as often too wide as too narrow.", "r²SCAN+U can choose the wrong magnetic order, or give one to a crystal that really has none."], "structure": {"cell": {"a": 5.634, "b": 5.613, "c": 9.724, "beta": 125.41}, "sites": [["Sr", "4e", 0.2473, 0.0087, 0.7497], ["Fe", "2a", 0, 0, 0], ["Ta", "2d", 0.5, 0, 0.5], ["O", "4e", 0.2141, 0.2343, 0.4748], ["O", "4e", 0.2408, 0.7386, 0.4746], ["O", "4e", 0.3012, 0.0034, 0.2525]], "relaxed_in": "r²SCAN+U (U = 2.5 eV on Fe)", "starting_structure": "a calculated one from the Materials Project"}, "values": {"static_permittivity": 37.9, "electronic_permittivity": 4.51, "ionic_permittivity": 33.4, "refractive_index": 2.12, "principal_refractive_indices": [2.119, 2.123, 2.129], "birefringence": 0.01, "reflectance_below_the_gap": 0.129, "electronic_polarisability_Å3_per_formula_unit": 16.1, "static_permittivity_tensor": [[33.1, 0, 0.9], [0, 42.1, 0], [0.9, 0, 38.4]], "electronic_permittivity_tensor": [[4.52, 0, 0.01], [0, 4.49, 0], [0.01, 0, 4.51]], "born_charges_e": [{"site": "Sr", "mean": 2.52, "tensor": [[2.56, 0.06, 0.03], [0.06, 2.5, 0], [-0.02, 0.01, 2.49]]}, {"site": "Fe", "mean": 4.65, "tensor": [[4.67, 0.12, -0.3], [-0.1, 4.63, 0.01], [0.29, 0.02, 4.67]]}, {"site": "Ta", "mean": 7.19, "tensor": [[7.21, 0.12, 0.34], [-0.1, 7.13, -0.02], [-0.24, -0.02, 7.22]]}, {"site": "O1", "mean": -2.81, "tensor": [[-3.34, 1.38, -0.09], [1.41, -3.21, 0.09], [-0.09, 0.05, -1.88]]}, {"site": "O2", "mean": -2.81, "tensor": [[-3.22, -1.39, -0.1], [-1.4, -3.34, -0.12], [-0.08, -0.09, -1.88]]}, {"site": "O3", "mean": -2.81, "tensor": [[-1.94, -0.01, 0.14], [0.02, -1.83, 0.01], [0.17, 0.02, -4.67]]}], "infrared_active_frequencies_cm-1": [89, 91, 105, 127, 127, 132, 136, 141, 152, 210, 211, 219, 224, 225, 236, 238, 242, 256, 268, 278, 297, 298, 302, 305, 369, 386, 449, 544, 549, 563, 565, 569, 579], "permittivity_that_each_adds": [0.1, 0.14, 0.25, 4.21, 0.28, 0.23, 3.1, 0.24, 1.12, 6.18, 7.15, 5.21, 1.89, 0.13, 0.0, 0.17, 0.58, 0.01, 0.07, 0.09, 0.0, 0.13, 0.18, 0.36, 0.0, 0.0, 0.0, 0.0, 0.0, 0.0, 0.56, 0.53, 0.49], "other_optical_frequencies_cm-1": [45, 57, 69, 115, 118, 136, 137, 152, 168, 181, 268, 295, 338, 360, 419, 428, 435, 459, 559, 560, 568, 751, 809, 838], "highest_polar_longitudinal_frequency_cm-1": 755}, "ground_state": {"method": "r²SCAN+U", "program": "dft", "energy_above_hull_meV_per_atom": 0, "magnetic_order": "antiferromagnetic"}, "notes_on_the_results": {"notes": ["Of the 33.4 that the ions add to the mean permittivity, 7.15 comes from the vibration at 211 cm⁻¹ (kinetic energy 55% O, 26% Fe and 17% Ta), 6.18 from that at 210 cm⁻¹ (53% O, 25% Fe and 18% Ta) and 5.21 from that at 219 cm⁻¹ (58% O, 28% Fe and 12% Ta). The lowest vibration that adds 0.1 or more is at 91 cm⁻¹ (56% Sr and 39% Ta), and adds 0.14. The polar vibrations' mean frequency, weighted by what each adds and taken over inverse squares, is 179 cm⁻¹.", "The lowest optical vibration's kinetic energy is 61% O and 39% Sr, and the highest one's 100% O.", "The structure's symmetry forbids piezoelectricity.", "For comparison, the crystal was relaxed again and calculated wholly in PBEsol, with a U of 3.5 eV on Fe. Its volume there is 1.1% smaller. That gives a mean electronic permittivity of 5.58 and a static one of 42.4, with the lowest vibration at 64 cm⁻¹. That relaxation, and any run in PBEsol with phonons or Berry phases, count in this record's times, but not in its values."]}, "run_times": {"this_property": ["r²SCAN+U finite-difference Γ-point phonons with their ground state (40 atoms, 32 k-points, spin-polarised): 70 min on 16 vCPUs (AMD EPYC).", "r²SCAN+U single point with Berry-phase polarisation, 31 runs (40 atoms, 45 k-points, spin-polarised): 2.2 to 12 min each on 16 vCPUs, summing to 2.7 h.", "HSE06 single point (40 atoms, 12 k-points, spin-polarised): 60 s on 16 vCPUs (AMD EPYC).", "HSE06 DFPT permittivity and Born charges with their ground state (40 atoms, 12 k-points, spin-polarised): 21 min on 32 vCPUs (AMD EPYC).", "PBEsol+U single point (40 atoms, 16 k-points, spin-polarised): 35 s on 4 vCPUs (AMD EPYC).", "PBEsol+U single point (40 atoms, 80 k-points, spin-polarised): 20 s on 16 vCPUs (AMD EPYC).", "PBEsol+U relaxation (40 atoms, 16 k-points, spin-polarised, 7 steps): 27 s on 16 vCPUs (AMD EPYC).", "PBEsol+U single point with band energies, 2 runs (40 atoms, 80 k-points, spin-polarised): 47 s (bands at 30 k-points) and 67 s (bands at 73 k-points) on 16 vCPUs (AMD EPYC).", "PBEsol+U DFPT Γ-point phonons, permittivity and Born charges with their ground state (40 atoms, 32 k-points, 128-point k-mesh for the field's response in a reduced basis, spin-polarised): 2.2 h on 16 vCPUs (AMD EPYC).", "Together these used 109 vCPU-hours."]}}